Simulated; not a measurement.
{"material": "amorphous Ta₆₁Ge₃₉ oxide", "nominal_atomic_percent": {"Ge": 11.8, "O": 69.74, "Ta": 18.46}, "how_its_cells_were_made": "The learned potential PET-MAD-S 1.6 cooled 6 melts of about 98 atoms (starting temperature 4000 to 4300 K) at 89 to 95 K/ps, with its pressure corrected to DFT's, to 45% of their starting temperature, and then to 300 K in a few ps. VASP, in r²SCAN+rVV10 without spin, then relaxed each glass's atoms and volume at 0 K. Springs kept the hot anions from pairing. So fast a quench leaves more disorder than a real glass has, and the composition may really crystallise or unmix.", "cell": "Number 4 of 6. One cell's values scatter about the glass's.", "atoms_in_the_cell": {"Ge": 11, "O": 67, "Ta": 18}, "structure": {"method": "A learned potential's quench, last relaxed in r²SCAN+rVV10 by our DFT code.", "cubic_cell_side_angstrom": 11.202, "positions_angstrom": {"Ge": [[2.8, 6.9, 4.57], [8.61, 1.77, 4.59], [4.79, 7.42, 6.97], [0.89, 2.47, 9.94], [7.34, 10.42, 3.32], [8.51, 8.59, 8.57], [9.25, 4.36, 5.73], [2.3, 5.4, 11.01], [10.45, 5.59, 0.9], [5.47, 9.82, 5.46], [0.9, 8.14, 10.72]], "O": [[2.42, 7.19, 10.45], [4.14, 5.55, 10.83], [8.44, 1.35, 9.53], [7.16, 9.8, 4.97], [4.22, 0.68, 9.05], [0.5, 6.26, 11.08], [8.77, 9.74, 2.63], [1.65, 3.59, 3.52], [0.42, 8.44, 9.07], [10.98, 8.65, 0.78], [4.7, 8.7, 4.34], [10.43, 3.33, 6.55], [1.22, 6.13, 4.61], [8.93, 1.13, 6.25], [10.27, 0.01, 7.97], [7.5, 9.94, 8.05], [6.21, 7.9, 10.7], [6.67, 5.06, 9.86], [9.41, 6.12, 5.54], [8.02, 3.38, 4.88], [2.4, 8.33, 3.57], [2.39, 5.12, 1.53], [1.73, 9.81, 10.96], [10.77, 8.35, 4.27], [4.83, 6.81, 8.61], [0.78, 2.06, 8.24], [10.53, 0.04, 0.5], [3.88, 9.2, 9.68], [3.84, 5.69, 3.82], [0.48, 10.4, 2.84], [6.27, 6.59, 6.49], [10.36, 4.38, 4.07], [1.79, 10.61, 8.07], [8.27, 4.6, 7.28], [3.74, 2.2, 6.89], [0.07, 10.81, 5.79], [9.11, 5.4, 11.05], [4.62, 3.53, 1.58], [9.5, 2.22, 2.01], [5.59, 4.03, 7.63], [3.32, 6.9, 6.23], [8.09, 11.19, 0.59], [6.59, 1.36, 7.59], [5.04, 9.15, 7.01], [4.95, 0.27, 5.43], [2.57, 10.83, 4.61], [1.84, 3.96, 10.08], [1.22, 8.64, 6.23], [9.11, 9.32, 10.03], [1.08, 1.67, 1.93], [7.49, 0.95, 3.58], [10.38, 1.72, 4.36], [10.5, 2.51, 10.63], [1.83, 1.06, 10.6], [3.9, 2.52, 3.96], [8.37, 7.87, 0.88], [5.8, 10.18, 2.46], [3.0, 10.66, 1.86], [7.35, 2.83, 0.39], [5.01, 2.95, 9.97], [4.17, 8.1, 1.19], [9.69, 8.57, 7.29], [11.15, 4.13, 1.45], [10.14, 6.48, 2.36], [6.56, 5.54, 1.11], [1.5, 1.77, 5.66], [7.89, 7.01, 8.94]], "Ta": [[3.31, 4.14, 2.87], [6.79, 5.42, 7.93], [11.11, 2.97, 2.94], [8.27, 0.45, 7.98], [0.15, 9.49, 7.5], [10.64, 6.51, 4.16], [7.55, 6.53, 11.09], [9.26, 9.6, 0.75], [3.34, 1.33, 5.23], [1.12, 11.17, 1.25], [11.11, 1.57, 6.62], [5.83, 3.93, 0.18], [2.81, 10.78, 9.55], [1.0, 9.71, 4.53], [5.08, 2.24, 8.2], [4.44, 7.53, 10.41], [8.95, 1.65, 0.29], [4.09, 9.32, 2.55]]}}, "density": {"method": "The volume that VASP's r²SCAN+rVV10 gave after the learned potential's quench.", "known_error": "It was 4% from the measured density (root mean square) in 45 oxide glasses and dense films.", "g_per_cm3": 6.06}, "thermal_conductivity": {"method": "Calculated by the harmonic theory of Allen and Feldman, in r²SCAN+rVV10 without spin, by our plane-wave PAW DFT code. That relaxed the cell's atoms again at its volume, to 0.003 eV/Å, and found its force constants by perturbation theory, at 500 eV and Γ. They were interpolated to 4×4×4 wavevectors, with the long-ranged forces of the Born charges. A mode's diffusivity sums its couplings to the others by the heat flux, and we gave that sum's delta function a Gaussian's standard deviation of 1.2 meV, which is four spacings of the lower half of the modes. The modes have Bose–Einstein statistics, and the structure is frozen at every temperature. Anharmonicity, the long free paths of sound waves, any electrons' heat and a film's interfaces are left out.", "known_error": "It usually reads low, and it failed its check on films. For about 55 bulk oxide glasses at room temperature, it gave a median 0.8 of the measured value, and 0.65 to 1.1 for eight in ten. About a quarter of those were measured as diffusivities, which we multiplied by our own heat capacities. For 19 oxide and nitride films the median was 0.8 too, but that range was 0.5 to 1.6, and it predicted the changes between one laboratory's films no better than assuming none. In–Zn and In–Ga–Zn oxides read 0.45 to 0.75, and no oxide of Hf or Zr could be checked. Other temperatures are nearly unchecked, and the cold values can be much lower still, as Si₃N₄'s was at 100 K.", "at_300_k_w_per_m_k": 0.615, "along_x_y_and_z_at_300_k_w_per_m_k": [0.595, 0.65, 0.599], "by_temperature_w_per_m_k": {"100 K": 0.336, "150 K": 0.444, "200 K": 0.519, "250 K": 0.573, "300 K": 0.615, "400 K": 0.67, "500 K": 0.703, "600 K": 0.724}}, "dielectric_response": {"method": "Perturbation theory in r²SCAN+rVV10 by our DFT code, on a shifted 2×2×2 mesh, with the ions' part from the harmonic modes at Γ. One soft mode can dominate that part in a cell.", "known_error": "These weren't themselves checked against measurements. In 356 oxide cells both constants were a median 2% above those of a method in VASP, whose static constant erred by about 25% against measured oxides. That one was 1.6 to 1.8 times too high for five of nine films with much La or Zr, and only 0.4 to 0.6 of the four highest measured constants, those of Nb₂O₅, SrTa₂O₆, LaLuO₃ and a bismuth borate.", "electronic_dielectric_constant": 3.66, "static_dielectric_constant": 13.8, "mean_born_charges_e": {"Ge": 3.85, "O": -2.26, "Ta": 6.07}}, "run_times": ["r²SCAN+rVV10 relaxation, perturbation theory with a field and Allen–Feldman sums in our DFT code (96 atoms): 519 s on 16 vCPUs (AMD EPYC)."]}